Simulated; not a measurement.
{"formula": "Ca2Ni3Zn2", "space_group": "C2/m", "property": "electric field gradients and quadrupole couplings", "method": {"name": "r²SCAN", "program": "our DFT code", "known_error": "In our tests on 74 crystals, 83 quadrupole couplings of various elements lay typically 10% from the measured ones, and within 25% four times in five, though small ones can be far off."}, "notes": ["The gradients are for atoms at rest. Vzz is the tensor's principal value of largest size. A coupling is the size of eQVzz/h, for the isotope's tabulated quadrupole moment Q (Stone, IAEA, INDC(NDS)-0833, 2021). A site's number counts its element's sites in the structure's order."], "caution": "Some of these results are doubtful; see the notes after them.", "values": {"sites": {"Ca": {"Vzz_1e21_V_per_m2": 2.97, "asymmetry": 0.3, "isotope": "43Ca", "quadrupole_coupling_size_MHz": 2.93, "highest_NQR_line_MHz": 0.622}, "Ni1": {"Vzz_1e21_V_per_m2": -1.77, "asymmetry": 0.43, "isotope": "61Ni", "quadrupole_coupling_size_MHz": 6.92, "highest_NQR_line_MHz": 3.57}, "Ni2": {"Vzz_1e21_V_per_m2": -1.66, "asymmetry": 0.42, "isotope": "61Ni", "quadrupole_coupling_size_MHz": 6.49, "highest_NQR_line_MHz": 3.34}, "Zn": {"Vzz_1e21_V_per_m2": -4.93, "asymmetry": 0.83, "Vzz_axis": "along b", "isotope": "67Zn", "quadrupole_coupling_size_MHz": 14.6, "highest_NQR_line_MHz": 3.96}}}, "structure": {"cell": {"a": 10.089, "b": 4.17, "c": 6.377, "beta": 118.82}, "sites": [["Ca", "4i", 0.3387, 0, 0.2387], ["Ni", "2a", 0, 0, 0], ["Ni", "4i", 0.0893, 0, 0.4223], ["Zn", "4i", 0.3723, 0, 0.7577]], "relaxed_in": "r²SCAN", "starting_structure": "a calculated one from the Alexandria database"}, "ground_state": {"method": "r²SCAN", "program": "our DFT code", "energy_above_hull_meV_per_atom": 92, "magnetic_order": "none"}, "notes_on_the_results": {"notes": ["The gradient at Ni1 and Ni2 is less sure than the known error says. In our repeats of gradients over 0.3 × 10²¹ V/m² that passed our other checks, our DFT code's and VASP's sizes differed by over a quarter at 17 of 48 sites of Ni and 12 of 44 of Ir, against 4% of all others.", "At Ca, Ni1 and Ni2, a coarser mesh of k-points may change the gradient by up to a quarter, or by 0.04 × 10²¹ V/m² where it is small.", "Where the asymmetry is near 1, Vzz's sign and axis say little."]}, "run_times": {"this_property": ["Our DFT code, r²SCAN single point with electric field gradients, 2 runs (7 atoms): 16 s (1,600 k-points) and 25 s (3,600 k-points) on 16 vCPUs (AMD EPYC)."]}}